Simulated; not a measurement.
{"formula": "Sr4Ag2N", "space_group": "I4/mmm", "property": "orbital make-up of the electronic states", "method": {"name": "r²SCAN, with Löwdin's projections of the states", "program": "our DFT code", "known_error": "In our tests on 61 crystals, our DFT code and VASP agreed within 0.05 eV on a centre and 1 point on a share nine times in ten, but another choice of orbitals often changes a share by 10 to 60% of itself, and typically moves a centre by 0.1 eV, or by 0.3 for an early metal's d and 0.7 for a metal's p."}, "notes": ["Our DFT code projects the states on free atoms' orbitals, made orthogonal by Löwdin's method, and our own script averages over energy, so counts and shares are approximate.", "A shell's centre is the mean energy of the middle 80% of its filled states, over all its element's atoms, and its marks are the means around their 10% and 90% points. Its count includes its share of the bonds, so a formally empty shell has one too.", "What a shell has below the lowest energy that is counted, as in the 2s bands of N, O and F, is left out, so its count can be short.", "Energies are from the Fermi level, and states are counted down to −12 eV. A shell may have gaps between its marks, so its centre is a mean and needn't be a level. Weight in a distant band can pull a mark far out, and the centre too.", "Densities of states are of both spins, and are converged to about 5%, except beside narrow peaks and in dips. Those at the Fermi level are averaged over about 0.1 eV, so beside a steep edge they take in its tail.", "The rest of the states lies in shells that aren't named, such as most elements' outer s, or in no orbital, as between the atoms. Most metals' empty p shells aren't projected on, so their neighbours' counts and shares take in part of that weight.", "The empty d shell of Sr is projected on for the shares, and not for the counts.", "The d shell of Sr is wide enough to take in part of the neighbours' states, so its weight at the Fermi level can be too high."], "values": {"filled_shells": {"Ag 4d": {"electrons_per_atom": 9.9, "centre_eV": -4.81, "lower_mark_eV": -4.9, "upper_mark_eV": -4.7}, "N 2p": {"electrons_per_atom": 4.9, "centre_eV": -1.69, "lower_mark_eV": -2.4, "upper_mark_eV": -0.9}}, "states_at_the_fermi_level_per_eV_per_atom": 0.44, "mean_states_per_eV_per_atom_in_ranges_from_the_fermi_level": {"−1.5 to 0 eV": 0.45, "−0.3 to 0 eV": 0.67, "0 to 0.3 eV": 0.3, "0 to 1.5 eV": 0.64}, "shares_at_the_fermi_level_percent": {"Sr 4d": 57, "N 2p": 5, "Ag 4d": 1, "the rest": 38}, "states_at_the_fermi_level_per_eV_per_atom_of_its_element": {"Sr 4d": 0.44, "Ag 4d": 0.014, "N 2p": 0.15}}, "structure": {"cell": {"a": 5.163, "c": 16.152}, "sites": [["Sr", "4c", 0, 0.5, 0], ["Sr", "4e", 0, 0, 0.1633], ["Ag", "4e", 0, 0, 0.3635], ["N", "2a", 0, 0, 0]], "relaxed_in": "r²SCAN", "starting_structure": "a calculated one from the Alexandria database"}, "ground_state": {"method": "r²SCAN", "program": "our DFT code", "energy_above_hull_meV_per_atom": 80, "magnetic_order": "none"}, "notes_on_the_results": {"notes": ["Within 1.5 eV of the Fermi level the density of states, per eV and atom and averaged over about 0.1 eV, is highest (1.44) at +1.05 eV. It stays above half of that from +0.73 to +1.23 eV. Within 1.5 eV of the Fermi level it is lowest (0.18) at the upper end of that range."]}, "run_times": {"this_property": ["Our DFT code, r²SCAN single point with density of states, 2 runs (7 atoms, 7×7×7 k-mesh, 14×14×14 k-mesh for the density of states): 16 to 17 s each on 16 vCPUs (AMD EPYC).", "Of these, the runs added for the analysis of the shells (methods run: r²SCAN) used 4.3 vCPU-minutes.", "Of these, the runs added for the analysis of the Fermi level (methods run: r²SCAN) used 4.5 vCPU-minutes.", "A calculation may also rest on runs that weren't added for it."]}}